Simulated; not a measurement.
{"material": "amorphous SiO₂/largely crystalline HfO₂ with an oxide layer of 50% Sr and 50% Zr", "family": "dipole layers between amorphous silica and largely crystalline hafnia", "design": {"dopant": "Zr", "codopant": "Sr", "share": 50}, "added_cations_1e14_per_cm2": {"Sr": 3.63, "Zr": 3.63}, "method": "Learned potentials made this structure. NEP89 quenched the two films, and PET-MAD relaxed them, and then, with every mass set to 25 u, melted the middle of the stack at 5000 K, held it at 3200 K for 4.5 ps, cooled it to 1400 K in 9 ps and then to 100 K, and relaxed it. r²SCAN at 500 eV (PAW, Γ point, dipole correction) then relaxed it for up to 12 steps, towards 0.12 eV/Å. Atoms tagged 0 stayed where the potentials put them, and those tagged 2 moved as one body. The undoped stacks' and crystalline oxides' values were calculated beforehand in the DFT code, with the same PAW files. A threshold shift is the vacuum step of a blank, which is the same stack with a layer of HfO₂, less this stack's.", "check_against_measurements": "This method missed its check: for six elements, differences between mean shifts were 0.32 V off, where 0.25 was allowed and predicting no change gives 0.44. That supports a large change's direction, and not its size. The other quantities are unchecked. Measured with Sr alone, in other stacks: the most negative of five caps of unknown dose (Kirsch et al., Applied Physics Letters, 2008), whose shifts were 0.25 to 0.6 V in size (Sivasubramani et al., VLSI Symposium 2007). No measured shift was compared for Zr.", "limits": "There is no silicon channel, gate metal or fixed charge, and the layer was put at the interface by hand. The potentials have no explicit long-range electrostatics. PET-MAD's energies favour large dipoles more than r²SCAN's do, so it probably exaggerates differences between layers. The slab's free faces can set its gap. The melt's height is fixed by an assumed volume for each oxide, which the added thickness mostly repeats.", "note": "This is one small glass. Its step scatters from glass to glass by 0.6 to 1.2 V, depending on the layer, so only the mean of many is a prediction. A state's shares are as the DFT code divides it among the atoms, and another division would give other shares.", "zero_of_the_shifts": "The blank only adds HfO₂ to HfO₂, which should shift nothing, yet its vacuum step lies 0.26 ± 0.05 V from that of the stack with no layer, for an unknown cause. So the zero of these shifts is unsure by about that much, and those from the blank were mostly more negative than the measured ones.", "threshold_shift_of_all_cells_V": {"mean": -0.602, "standard_error": 0.078, "cells": 128, "mean_from_the_stack_with_no_layer": -0.338}, "r2SCAN": {"vacuum_step_hafnia_less_silica_eV": -2.445, "slab_gap_eV": 2.932, "highest_filled_state_shares": {"O": 0.96, "Si": 0.03, "Hf": 0.0, "Zr": 0.01, "Sr": 0.01}, "lowest_empty_state_shares": {"O": 0.38, "Si": 0.0, "Hf": 0.62, "Zr": 0.0, "Sr": 0.0}, "threshold_shift_V": 0.896, "largest_force_left_eV_per_angstrom": 0.089, "dopants": {"Sr": {"effective_coordination_number": 5.34, "oxygen_bond_angstrom": 2.582, "share_of_its_oxygens_on_Si": 0.87, "share_of_its_oxygens_on_Hf": 0.17}, "Zr": {"effective_coordination_number": 4.8, "oxygen_bond_angstrom": 2.047, "share_of_its_oxygens_on_Si": 0.67, "share_of_its_oxygens_on_Hf": 0.22}}, "Si_O_Si_bridges": 39, "oxygens_on_one_Si": 18, "O_O_bonds": 0}, "structure_from_the_learned_potentials": {"cell_angstrom": [10.5, 10.5, 29.0], "elements": "O O Si O O O O O O O Si O O O Si Si O O Si Si O O Si Si O O Si O Si Si O Si Si Si Si Si O Si Si O Si O Si O O O O O Si O O O O O O Si O O O O O O O Si O O Si O O O O O Hf O O Hf O O O O O Hf Hf Hf O Hf O O O O Hf O O O Hf O O Hf Hf O O O O O O O Hf O O O Hf Hf Hf O O O O O O O O Hf O O O Hf Hf Hf O Hf O Hf O O Hf O O O O Hf Hf Hf O O O O Zr O O O O Sr Zr O O O Sr O Sr Sr O Zr O Zr", "tags": "01011101001011010000100101111100011100000000010100001111011111011111100021121221221111222221221111221121121221112112212122112112122221121122122111111111111111111111", "positions_angstrom": [[8.918, 8.432, 8.267], [4.006, 1.11, 11.743], [9.775, 1.052, 7.034], [8.08, 10.025, 9.988], [10.251, 8.438, 10.336], [5.702, 9.964, 10.637], [4.837, 8.443, 7.865], [10.363, 8.021, 15.047], [6.283, 1.078, 8.481], [0.777, 1.049, 6.446], [3.629, 7.828, 13.174], [5.702, 6.305, 5.437], [3.024, 2.083, 14.103], [4.951, 6.779, 9.859], [7.134, 6.383, 6.309], [3.114, 1.321, 15.533], [3.78, 4.45, 5.182], [2.109, 9.531, 5.322], [1.842, 8.138, 6.163], [5.511, 2.351, 7.836], [2.727, 10.27, 15.218], [2.535, 3.349, 7.136], [4.111, 5.93, 5.833], [9.368, 4.289, 10.293], [6.579, 3.515, 7.613], [3.252, 3.715, 12.079], [0.789, 1.748, 10.553], [6.824, 3.987, 13.472], [3.039, 2.217, 12.481], [9.673, 9.88, 9.602], [4.159, 5.885, 7.457], [8.142, 3.76, 7.335], [2.794, 3.078, 8.705], [0.711, 6.935, 14.097], [0.414, 7.047, 11.003], [9.163, 8.012, 16.146], [8.94, 2.442, 6.734], [2.239, 0.499, 6.02], [9.228, 8.556, 6.677], [8.087, 7.658, 5.907], [5.133, 6.892, 8.3], [8.111, 5.044, 6.31], [3.501, 2.99, 5.871], [4.367, 2.756, 8.904], [4.866, 2.257, 6.361], [10.406, 3.096, 10.549], [2.849, 6.98, 5.514], [8.263, 4.094, 11.469], [3.508, 9.333, 8.195], [3.264, 0.193, 7.301], [6.653, 6.576, 7.851], [2.259, 8.384, 7.732], [4.678, 8.306, 14.322], [1.951, 6.705, 10.883], [0.065, 7.31, 12.611], [4.138, 10.136, 11.087], [0.204, 7.961, 6.22], [2.561, 4.434, 9.509], [0.032, 0.29, 10.787], [4.108, 6.412, 12.671], [3.518, 9.069, 12.127], [4.542, 1.577, 16.3], [8.663, 4.085, 8.846], [6.78, 0.54, 9.994], [3.341, 9.836, 9.709], [9.898, 5.837, 10.424], [6.877, 4.851, 12.048], [1.899, 1.877, 9.376], [0.625, 5.454, 14.603], [9.102, 10.183, 6.425], [2.8, 1.732, 5.089], [9.939, 0.973, 8.654], [10.265, 8.012, 23.485], [6.503, 7.506, 18.76], [7.026, 10.383, 18.191], [6.765, 2.764, 23.487], [1.552, 5.196, 20.257], [1.518, 4.057, 23.859], [3.265, 1.289, 22.097], [8.625, 7.931, 20.001], [10.263, 9.263, 21.901], [3.265, 2.763, 23.485], [4.928, 0.804, 18.159], [10.192, 9.2, 19.676], [6.635, 0.821, 13.974], [8.409, 6.513, 18.476], [8.515, 1.618, 23.911], [3.265, 6.54, 22.099], [6.766, 6.539, 22.099], [8.514, 9.307, 23.859], [8.515, 5.426, 22.386], [8.531, 10.491, 20.243], [10.266, 6.541, 22.095], [1.514, 1.616, 23.909], [1.482, 1.357, 18.427], [3.727, 7.386, 19.168], [1.465, 10.47, 20.245], [10.266, 3.963, 19.68], [3.265, 8.013, 23.486], [5.015, 1.617, 23.911], [10.268, 0.184, 18.28], [1.289, 7.962, 19.697], [10.264, 1.29, 22.098], [10.326, 5.531, 18.3], [4.767, 6.767, 16.482], [5.016, 6.867, 23.911], [5.04, 6.14, 18.258], [6.764, 9.262, 21.902], [10.264, 4.014, 21.905], [4.992, 10.094, 20.062], [6.932, 9.164, 19.785], [8.556, 1.354, 18.412], [6.766, 8.012, 23.486], [5.009, 4.832, 20.175], [8.602, 2.737, 19.907], [5.011, 4.057, 23.86], [8.512, 4.059, 23.861], [3.178, 4.995, 18.182], [6.765, 1.29, 22.099], [6.859, 5.034, 18.169], [8.517, 6.866, 23.911], [5.015, 0.176, 22.386], [5.201, 9.684, 16.731], [10.269, 2.707, 17.997], [3.265, 4.013, 21.901], [3.13, 3.827, 19.826], [6.869, 3.84, 19.796], [1.514, 0.177, 22.384], [3.521, 2.086, 18.932], [5.015, 5.427, 22.387], [5.014, 9.307, 23.859], [8.514, 0.178, 22.386], [6.765, 4.012, 21.903], [8.007, 1.596, 16.512], [3.052, 9.131, 19.805], [1.513, 9.307, 23.857], [8.155, 9.157, 15.592], [8.51, 5.227, 20.203], [3.265, 9.261, 21.902], [10.265, 2.763, 23.487], [1.706, 6.454, 18.404], [1.514, 5.427, 22.387], [1.514, 6.866, 23.911], [6.264, 2.215, 18.875], [2.073, 7.572, 16.891], [9.431, 1.781, 13.655], [3.615, 8.583, 16.057], [2.194, 7.74, 14.021], [7.202, 6.396, 12.339], [5.649, 4.578, 11.083], [1.536, 1.693, 12.037], [7.522, 7.518, 10.22], [3.699, 5.335, 10.936], [1.37, 2.714, 19.945], [3.005, 10.211, 18.118], [9.623, 8.179, 17.73], [0.474, 10.254, 13.323], [8.302, 6.633, 16.339], [6.328, 6.398, 14.63], [10.468, 3.322, 15.452], [7.137, 1.665, 11.057], [7.666, 2.164, 12.944], [1.892, 1.906, 16.48], [6.848, 0.131, 15.772]]}, "structure_after_r2SCAN": {"cell_angstrom": [10.5, 10.5, 29.0], "elements": "O O Si O O O O O O O Si O O O Si Si O O Si Si O O Si Si O O Si O Si Si O Si Si Si Si Si O Si Si O Si O Si O O O O O Si O O O O O O Si O O O O O O O Si O O Si O O O O O Hf O O Hf O O O O O Hf Hf Hf O Hf O O O O Hf O O O Hf O O Hf Hf O O O O O O O Hf O O O Hf Hf Hf O O O O O O O O Hf O O O Hf Hf Hf O Hf O Hf O O Hf O O O O Hf Hf Hf O O O O Zr O O O O Sr Zr O O O Sr O Sr Sr O Zr O Zr", "tags": "01011101001011010000100101111100011100000000010100001111011111011111100021121221221111222221221111221121121221112112212122112112122221121122122111111111111111111111", "positions_angstrom": [[8.918, 8.432, 8.267], [3.934, 1.207, 11.717], [9.775, 1.052, 7.034], [8.049, 10.051, 9.977], [10.293, 8.546, 10.302], [5.665, 10.051, 10.681], [4.837, 8.443, 7.865], [10.129, 8.19, 14.922], [6.283, 1.078, 8.481], [0.777, 1.049, 6.446], [3.493, 7.958, 13.127], [5.702, 6.305, 5.437], [2.939, 2.297, 14.049], [4.947, 6.815, 9.86], [7.134, 6.383, 6.309], [2.869, 1.514, 15.446], [3.78, 4.45, 5.182], [2.109, 9.531, 5.322], [1.842, 8.138, 6.163], [5.511, 2.351, 7.836], [2.462, 10.474, 15.098], [2.535, 3.349, 7.136], [4.111, 5.93, 5.833], [9.342, 4.376, 10.274], [6.579, 3.515, 7.613], [3.2, 3.816, 12.025], [0.728, 1.833, 10.561], [6.797, 4.125, 13.469], [2.969, 2.324, 12.432], [9.657, 9.959, 9.606], [4.159, 5.885, 7.457], [8.142, 3.76, 7.335], [2.794, 3.078, 8.705], [0.552, 7.088, 14.056], [0.384, 7.134, 10.951], [8.905, 8.22, 16.002], [8.94, 2.442, 6.734], [2.239, 0.499, 6.02], [9.228, 8.556, 6.677], [8.087, 7.658, 5.907], [5.133, 6.892, 8.3], [8.111, 5.044, 6.31], [3.501, 2.99, 5.871], [4.367, 2.756, 8.904], [4.866, 2.257, 6.361], [10.397, 3.211, 10.577], [2.849, 6.98, 5.514], [8.221, 4.217, 11.442], [3.508, 9.333, 8.195], [3.264, 0.193, 7.301], [6.653, 6.576, 7.851], [2.259, 8.384, 7.732], [4.514, 8.512, 14.267], [1.921, 6.78, 10.865], [-0.022, 7.376, 12.542], [4.086, 10.229, 11.069], [0.204, 7.961, 6.22], [2.583, 4.473, 9.468], [-0.075, 0.408, 10.829], [4.02, 6.537, 12.683], [3.383, 9.176, 12.072], [4.286, 1.768, 16.224], [8.663, 4.085, 8.846], [6.762, 0.576, 9.992], [3.332, 9.889, 9.685], [9.868, 5.93, 10.366], [6.848, 4.971, 12.031], [1.862, 1.921, 9.4], [0.473, 5.634, 14.63], [9.102, 10.183, 6.425], [2.8, 1.732, 5.089], [9.939, 0.973, 8.654], [9.908, 8.209, 23.331], [6.153, 7.711, 18.628], [6.708, 10.576, 18.055], [6.407, 2.961, 23.334], [1.204, 5.414, 20.113], [1.16, 4.254, 23.706], [2.908, 1.486, 21.944], [8.286, 8.151, 19.831], [9.906, 9.46, 21.748], [2.908, 2.96, 23.332], [4.614, 1.006, 18.058], [9.853, 9.416, 19.51], [6.38, 0.976, 13.854], [8.068, 6.73, 18.318], [8.158, 1.815, 23.758], [2.908, 6.737, 21.946], [6.409, 6.736, 21.946], [8.156, 9.504, 23.706], [8.158, 5.624, 22.233], [8.189, 10.705, 20.101], [9.908, 6.738, 21.942], [1.156, 1.813, 23.756], [1.159, 1.56, 18.295], [3.39, 7.597, 19.036], [1.117, 10.686, 20.099], [9.926, 4.176, 19.519], [2.908, 8.21, 23.333], [4.657, 1.814, 23.757], [9.932, 0.401, 18.128], [0.949, 8.181, 19.556], [9.907, 1.487, 21.945], [9.978, 5.741, 18.156], [4.429, 6.928, 16.35], [4.658, 7.064, 23.758], [4.692, 6.342, 18.124], [6.407, 9.459, 21.749], [9.907, 4.211, 21.751], [4.653, 10.295, 19.94], [6.592, 9.365, 19.638], [8.212, 1.577, 18.263], [6.409, 8.209, 23.333], [4.663, 5.037, 20.026], [8.268, 2.971, 19.752], [4.653, 4.254, 23.706], [8.154, 4.256, 23.708], [2.818, 5.209, 18.033], [6.408, 1.487, 21.946], [6.52, 5.245, 18.009], [8.16, 7.063, 23.758], [4.658, 0.373, 22.233], [4.88, 9.864, 16.651], [9.944, 2.92, 17.848], [2.907, 4.21, 21.748], [2.781, 4.048, 19.672], [6.53, 4.061, 19.639], [1.156, 0.374, 22.23], [3.205, 2.303, 18.818], [4.657, 5.624, 22.233], [4.657, 9.504, 23.706], [8.156, 0.375, 22.233], [6.407, 4.209, 21.75], [7.665, 1.799, 16.374], [2.704, 9.337, 19.656], [1.156, 9.504, 23.704], [7.943, 9.405, 15.472], [8.154, 5.453, 20.054], [2.908, 9.458, 21.748], [9.908, 2.96, 23.334], [1.353, 6.674, 18.251], [1.157, 5.624, 22.233], [1.156, 7.064, 23.758], [5.966, 2.412, 18.747], [1.756, 7.82, 16.784], [9.273, 1.869, 13.628], [3.339, 8.764, 15.933], [2.055, 7.878, 14.0], [7.137, 6.518, 12.318], [5.596, 4.65, 11.113], [1.469, 1.783, 12.041], [7.507, 7.579, 10.173], [3.644, 5.427, 10.898], [1.03, 2.933, 19.795], [2.671, 10.436, 17.994], [9.354, 8.375, 17.59], [0.315, 10.398, 13.313], [8.005, 6.865, 16.197], [6.037, 6.478, 14.517], [10.203, 3.502, 15.322], [7.149, 1.744, 10.995], [7.53, 2.28, 12.892], [1.624, 2.1, 16.36], [6.54, 0.297, 15.652]]}, "run_times": ["melt and quench of 2 cells with the learned potential PET-MAD, 64 runs (164 atoms): 3,184 to 4,962 s each on 4 vCPUs (AMD EPYC, Intel Xeon).", "r²SCAN relaxation, 128 runs (164 atoms): 120 to 1,260 s each on 16 vCPUs (AMD EPYC, Intel Xeon).", "HSE06 single point, 4 runs (164 atoms): 461 to 1,024 s each on 16 vCPUs (AMD EPYC, Intel Xeon)."]}